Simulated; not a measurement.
{"formula": "Ba3In2MoO9", "space_group": "Immm", "property": "spin–orbit splittings at the band edges", "method": {"name": "r²SCAN with spin–orbit coupling", "program": "dft", "known_error": "In our tests on 11 semiconductors with no atom heavier than tellurium, r²SCAN's split-off energies were typically 5% under the measured ones (in Carrier and Wei, arXiv:cond-mat/0403409), while its gaps are usually too narrow, and its spin splittings have had only one test against measurement (Sakano et al., arXiv:1205.3005)."}, "notes": ["The bands, and so the gap, were made self-consistent with spin–orbit coupling, with no atom moved.", "The crystal has an inversion, which with time reversal keeps every level twofold, so no band's spins are split.", "Coordinates of k are in the reciprocal axes of the conventional cell.", "The remaining notes are on the crystal's structure and ground state.", "The gap in r²SCAN is typically 20 to 30% too narrow, by our tests."], "caution": "The crystal's structure or ground state is in some doubt; see the notes after the results.", "values": {"r²SCAN_gap_without_the_coupling_eV": 2.03, "r²SCAN_gap_with_the_coupling_eV": 2.02, "valence_top_at": "Γ", "conduction_bottom_at": "zone-boundary point k = (0, 0, 1)", "valence_spin_splitting_meV": 0, "valence_spin_splitting_coefficient_α_eV_Å": 0, "conduction_spin_splitting_meV": 0, "conduction_spin_splitting_coefficient_α_eV_Å": 0}, "structure": {"cell": {"a": 5.889, "b": 8.325, "c": 17.669}, "sites": [["Ba", "4g", 0, 0.2345, 0], ["Ba", "8l", 0, 0.2583, 0.3375], ["In", "2b", 0, 0.5, 0.5], ["In", "2c", 0.5, 0.5, 0], ["In", "4i", 0, 0, 0.1702], ["Mo", "4j", 0.5, 0, 0.3335], ["O", "4h", 0, 0.2424, 0.5], ["O", "8l", 0, 0.2696, 0.1715], ["O", "8m", 0.2495, 0, 0.0872], ["O", "8m", 0.2631, 0, 0.2564], ["O", "8m", 0.2718, 0, 0.4096]], "relaxed_in": "r²SCAN", "starting_structure": "a guess, made by putting other elements into another crystal's structure, and relaxing or resizing it with learned potentials"}, "ground_state": {"method": "r²SCAN", "program": "dft", "energy_above_hull_meV_per_atom": 0, "magnetic_order": "none"}, "notes_on_the_results": {"notes": ["Without the coupling, neither edge is a threefold level that lies clear of the other bands, so no split-off energy is given.", "The remaining notes are on the crystal's structure and ground state.", "Learned potentials relaxed some other structures of this formula and put them higher, and DFT didn't calculate them, so one may still be lower."]}, "run_times": {"this_property": ["r²SCAN+SOC single point with band energies (30 atoms, 24 k-points, with a search for the band edges over many further k-points): 44 s on 16 vCPUs (AMD EPYC)."]}}